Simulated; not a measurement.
{"formula": "Na3CaCe2S6", "space_group": "C2/m", "property": "relaxed structure and formation energy", "method": {"name": "r²SCAN", "program": "dft", "known_error": "On compounds other than oxides and halides in our tests, it missed measured formation enthalpies by 0.06 eV per atom and volumes by 1.6% on average. Its competing phases and elements may have used any of our builds. Put on one zero, their energies agreed within 0.13 meV per atom in nine of ten, but about one magnetic run in fifty ended in another state."}, "notes": ["A learned potential took the relaxation's first steps, and DFT finished it. No distortion of lower symmetry was looked for, except any that an order of spins or orbitals brings, so the crystal may be unstable against one.", "The hull is built from a list of measured and predicted phases of these elements, in the same method. Most of those were relaxed by a learned potential and then loosely by DFT, which in a few left the potential's cell as it was.", "The states at the Fermi level are averaged over about 0.1 eV.", "A label such as Na1 counts that element's sites, in the structure's order.", "The formation energy is relative to bcc Na, fcc Ca, fcc Ce and orthorhombic S₈.", "Our list of phases has no other structure of this formula, so none was compared.", "r²SCAN leaves the 4f electron of trivalent Ce at the Fermi level, which can make an insulator a metal. A partly filled 4f shell has several states in r²SCAN, and a calculation can end in one that is up to 0.1 eV per atom above the lowest.", "r²SCAN can give a metal moments that are too large, or that the real one lacks, and can choose the wrong order.", "The moment on Ce is the spin alone, without the orbital moment, which opposes the spin and is usually larger."], "caution": "Some of these results are doubtful; see the notes after them.", "values": {"formation_energy_eV_per_atom": -2.019, "energy_above_hull_meV_per_atom": 0, "cohesive_energy_eV_per_atom": 4.6, "band_gap_eV": 0.0, "states_at_fermi_level_per_eV_per_atom": 0.89, "unenhanced_sommerfeld_coefficient_mJ_per_K2_per_mol_of_atoms": 2.1, "density_g_per_cm3": 3.38, "volume_Å3_per_atom": 23.83, "magnetic_order": "antiferromagnetic", "kind_of_order_is_decided_in_this_method": false, "net_moment_μB_per_formula_unit": 0.0, "dimensions_of_bonding": 3, "is_polar": false, "nearest_neighbours_Å": {"Ce–S": 2.78, "Ca–S": 2.85, "Na–S": 2.91}, "neighbours": {"Na1": "6 S (2 at 2.91 and 4 at 2.97 Å) [NaS₆ octahedron, angles 87 to 93°]", "Na2": "6 S (2 at 2.93, 2 at 2.95 and 2 at 2.98 Å) [NaS₆ octahedron, angles 87 to 94°]", "Ca": "6 S (4 at 2.85 and 2 at 2.86 Å) [CaS₆ octahedron, angles 86 to 94°]", "Ce": "6 S (2 at 2.78 and 4 at 2.79 Å) [CeS₆ octahedron, angles 86 to 93°]", "S1": "2 Ce at 2.79 Å, 1 Ca at 2.86 Å and 3 Na (1 at 2.91 and 2 at 2.95 Å)", "S2": "2 Ce at 2.78 and 2.79 Å, 1 Ca at 2.85 Å and 3 Na (1 at 2.93, 1 at 2.97 and 1 at 2.98 Å)"}, "lowest_mixture_of_other_formulas": [{"formula": "Na2CeS3", "space_group": "C2/m", "share_of_atoms": 0.5, "formation_energy_eV_per_atom": -1.796, "structure_is_by_analogy": true}, {"formula": "NaCeS2", "space_group": "R-3m", "share_of_atoms": 0.333, "formation_energy_eV_per_atom": -2.094, "structure_is_from": "the Materials Project"}, {"formula": "CaS", "space_group": "Fm-3m", "share_of_atoms": 0.167, "formation_energy_eV_per_atom": -2.461, "structure_is_from": "the Materials Project"}], "energy_above_that_mixture_meV_per_atom": -13}, "structure": {"cell": {"a": 7.085, "b": 12.265, "c": 6.994, "beta": 109.76}, "sites": [["Na", "2a", 0, 0, 0], ["Na", "4g", 0, 0.3353, 0], ["Ca", "2d", 0, 0.5, 0.5], ["Ce", "4h", 0, 0.1671, 0.5], ["S", "4i", 0.237, 0, 0.7321], ["S", "8j", 0.2472, 0.3297, 0.7307]], "relaxed_in": "r²SCAN", "before_relaxation": {"source": "a calculated one from the Alexandria database", "space_group": "C2/m", "cell": {"a": 7.099, "b": 12.292, "c": 7.036, "beta": 109.67}, "sites": [["Na", "2a", 0, 0, 0], ["Na", "4g", 0, 0.3351, 0], ["Ca", "2d", 0, 0.5, 0.5], ["Ce", "4h", 0, 0.1669, 0.5], ["S", "4i", 0.2358, 0, 0.7307], ["S", "8j", 0.247, 0.3295, 0.7292]]}}, "notes_on_the_results": {"notes": ["Through its 6 S, each Na shares edges with 6 Na, 2 Ca and 4 Ce, and corners with 2 Ca and 4 Ce. Through its 6 S, Ca shares edges with 6 Na and 6 Ce, and corners with 6 Na. Through its 6 S, Ce shares edges with 6 Na, 3 Ca and 3 Ce, and corners with 6 Na.", "The relaxed crystal is itself among the listed phases, one from Alexandria.", "The magnetic order is undecided, since the states that were compared may fill their orbitals differently.", "Any gap is under 0.05 eV. Its Fermi level lies less than 0.1 eV above a gap of about 1.3 eV, with 2 electrons between them for every 24 atoms, and less than 0.1 eV below a gap of about 0.6 eV, with 2 holes between them for every 24 atoms."]}, "run_times": {"relaxation_and_ground_state": ["r²SCAN single point (12 atoms, 36 k-points, spin-polarised): 31 s on 4 vCPUs (Intel Xeon).", "r²SCAN single point, 16 runs: from 4 s (12 atoms, 180 k-points, light settings) to 2.7 min (24 atoms, 168 k-points, spin-polarised) on 16 vCPUs, summing to 12 min.", "r²SCAN relaxation (12 atoms, 135 k-points, spin-polarised, 5 steps): 37 s on 16 vCPUs (Intel Xeon).", "r²SCAN single point (24 atoms, 90 k-points, spin-polarised, light settings): 42 s on 16 vCPUs (Intel Xeon).", "r²SCAN single point with band energies (24 atoms, 168 k-points, bands at 266 k-points, spin-polarised): 3.2 min on 16 vCPUs (Intel Xeon).", "Together these used 4.4 vCPU-hours."]}}